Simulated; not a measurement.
{"formula": "HfZrO4", "space_group": "P2_1", "property": "point defect", "of": {"defect": "B on Zr's site"}, "method": {"name": "HSE06 supercell at one k-point, with the atoms relaxed from where r²SCAN left them after a search in PBEsol, and corrected for its size, with r²SCAN's changes of energy in a larger supercell of 192 atoms", "program": "VASP 6.6.1, with our DFT code for the band gap and the permittivities, and pydefect 0.10.1 for the correction", "known_error": "This sort of defect wasn't checked systematically, but donors' levels deeper than 0.1 eV were 0.3 eV from measured ones on average, and anion vacancies' 0.5 eV; it binds localised holes less deeply than our study in r²SCAN, by up to 2 eV in the widest gaps; those tests had no larger supercell and no relaxation in the hybrid. This method failed a later check on impurities of many sorts, though it would have passed without the cases in Ge. It missed 11 of 52 measured levels, and we allowed at most a fifth. With each missed one put at a band edge, it was off by 17% of the gap on average, and a guess of mid-gap by 24%. That leaves out 54 more, which it hadn't settled or hadn't been run for. Of the 33 in hosts other than Ge it missed 2, and was off by 9%, against that guess's 24%."}, "notes": ["Charges from +3 to −1 were calculated, in a supercell of 96 atoms whose images lie 10.5 Å apart. There, at one mean-value k-point, away from Γ, VASP relaxed 52 defect structures with PBEsol, and then, with r²SCAN, the best at each charge that the defect held. A relaxation stops, often at its first step in the second functional, once it is predicted to gain under 4 meV more in the first or 8 meV in the second, and that gain is counted. One that runs out of steps may have up to 50 meV left. The size correction (after Kumagai and Oba) uses a static permittivity of 20 to 26 by axis.", "This B has no valence electron left to give once the defect's charge is −1, so at +1 and +3 the further holes are on the host's atoms. Only the nearest neighbours are listed, so longer bonds may be left out.", "The remaining notes are on the crystal's structure and ground state.", "The gap in r²SCAN is typically 20 to 30% too narrow, by our tests."], "caution": "Some of these results are doubtful; see the notes after them.", "values": {"host_band_gap_eV": 5.74, "stable_charges": [3, 1, -1], "transition_levels": [{"charges": "+3/+1", "above_valence_band_eV": 1.26, "below_conduction_band_eV": 4.48}, {"charges": "+1/-1", "above_valence_band_eV": 1.42, "below_conduction_band_eV": 4.31}]}, "structure": {"cell": {"a": 5.051, "b": 5.078, "c": 5.267, "beta": 90.03}, "sites": [["Hf", "2a", 0.2324, 0, 0.032], ["Zr", "2a", 0.2341, 0.5011, 0.4687], ["O", "2a", 0.0367, 0.2498, 0.7327], ["O", "2a", 0.0386, 0.7501, 0.7709], ["O", "2a", 0.428, 0.1387, 0.3662], ["O", "2a", 0.4338, 0.6433, 0.133]], "relaxed_in": "r²SCAN", "starting_structure": "an ordered model of a disordered alloy, made by putting other elements into a structure from the Materials Project or the Crystallography Open Database and relaxing it with the learned potential PET-OMat"}, "ground_state": {"method": "r²SCAN", "program": "our DFT code", "energy_above_hull_meV_per_atom": 19, "magnetic_order": "none"}, "notes_on_the_results": {"notes": ["VASP then relaxed the perfect cell and six of the defect's structures in HSE06, on the same lattice. The perfect cell's atoms moved by up to 0.03 Å, which gained 0.05 eV, and the defect's structures were given the same moves beforehand. The valence-band top is the perfect cell's highest level, moved by r²SCAN's step from its k-point to the true top. The gap of 5.74 eV is HSE06's by our DFT code on r²SCAN's structure, plus the 0.03 eV by which relaxing widened it at the cell's k-point. These values leave out spin–orbit coupling, which narrows the ground state's gap by 0.03 eV.", "With r²SCAN, VASP also relaxed the states that are stable or nearly so in a larger supercell, of 192 atoms whose images lie 14.3 Å apart, and corrected them likewise. That changed their energies by +0.21 eV at +3, +0.10 eV at +2, +0.09 eV at +1, +0.05 eV at 0 and +0.05 eV at −1. HSE06 wasn't run in that cell, and its energies at those charges are given the same changes. A still larger cell might move a level by up to as much again, either way.", "As the Fermi level rises through the gap, the defect's charge goes from +3 to +1, then −1. (+3/+1) lies 1.26 eV above the valence-band top and 4.48 eV below the conduction-band bottom. It takes more than one electron at once (negative U), and there the charge +2 lies 0.11 eV higher. (+1/−1) lies 1.42 eV above the valence-band top and 4.31 eV below the conduction-band bottom. It takes more than one electron at once (negative U), and there the charge 0 lies 0.18 eV higher.", "Counting from the valence-band top, the study from r²SCAN's energies, in HSE06's gap of 5.71 eV on r²SCAN's structure, has (+3/+2) at 1.05 eV; (+2/+1) at 1.15 eV; (+1/0) at 1.24 eV; (0/−1) at 1.30 eV. That study's energy at a charge of 0 isn't plain r²SCAN's, whose self-interaction tends to spread a carrier. The trapped hole's energy is taken from its orbital, as calculated in the same structure without that carrier.", "At a charge of −1, it has 3 O at 1.37 to 1.40 Å, where Zr had 7 O at 2.04 to 2.28 Å (of which 4 O are now 3.06 to 3.33 Å away), and lies 1.1 Å off the site, and one O atom has moved 0.8 Å off its site. At a charge of +1, it has 5 O at 1.46 to 2.34 Å, where Zr had 7 O at 2.04 to 2.28 Å (of which 2 O are now 2.80 to 3.00 Å away), and lies 0.9 Å off the site, and one O atom has moved 1.7 Å towards the defect's site, and two O have formed a bond of 1.47 Å. At a charge of +3, it has 5 O at 1.46 to 2.34 Å, where Zr had 7 O at 2.04 to 2.28 Å (of which 2 O are now 2.79 to 3.36 Å away), and lies 0.9 Å off the site, and one O atom has moved 1.8 Å towards the defect's site, and two O have formed a bond of 1.46 Å.", "The defect's own relaxation in HSE06 gained 0.04 eV at +3, 0.08 eV at +2, 0.04 eV at +1, 0.03 eV at 0 and 0.02 eV at −1. With self-interaction taken out, the study in r²SCAN traps a hole 1.30 eV from the valence-band top, at a charge of 0. Methods can differ by half an eV or more on such a carrier, even on one structure.", "The following capture's numbers are only for information, and aren't settled, since one of its two states isn't counted as stable. At a charge of 0 the defect can capture an electron from the conduction-band bottom, which frees 4.49 eV. The atoms then move, by 3.4 amu^½ Å in mass-weighted distance, and give 1.57 eV to phonons, so the emission peaks at 2.92 eV. Of that relaxation, 0.26 eV is the correction for the cell's size, mostly for the ions' polarisation beyond it. The motion and its forces are only those within the cell. By the forces that set off that motion, the phonons' mean energy is 60 meV, and so the Huang–Rhys factor is 26. That makes the band 0.73 eV wide at half its height in the cold, and 0.80 eV at 300 K. The two states' parabolas cross 1.4 eV up, which is the classical barrier to capture without light. Any error in HSE06's gap passes into these energies. This capture is at the level (0/−1), 1.24 eV above the valence-band top and 4.49 eV below the conduction-band bottom. That isn't among the levels above, since the state at a charge of 0 misses being stable by 0.18 eV where it comes nearest. In that state, with one unpaired electron and 89% of the atoms' spin on two O, it has 3 O at 1.37 to 1.40 Å, where Zr had 7 O at 2.04 to 2.28 Å (of which 4 O are now 3.06 to 3.45 Å away), and lies 1.1 Å off the site, and 2 O atoms have moved 0.7 to 0.8 Å off their sites.", "HSE06 often makes so wide a gap too narrow, by a few tenths of an eV or, in the widest, by over 2 eV, so levels may lie further from one edge or both than is given, and one just inside the true gap may be missed.", "The functionals r²SCAN, HSE06 and DD-RSH-CAM agree that this defect can turn positive (a donor level) or negative (an acceptor level), but not on its charges: in r²SCAN and DD-RSH-CAM it is stable at a charge of +3, +2, +1, 0 and −1; in HSE06 at +3, +1 and −1. A level counts here however deep it is, and needn't dope the crystal. Of the levels that can be compared, (+3/+2) differs most: r²SCAN and DD-RSH-CAM put it 18% and 29% of the way up their gaps, and differ by 11% of the gap. These results aren't independent: each hybrid starts from r²SCAN's structures and spins and tries no other charge, and r²SCAN takes HSE06's band edges."]}, "run_times": {"this_property": ["Our DFT code, r²SCAN single point (12 atoms, 90 k-points): 17 s on 4 vCPUs (Intel Xeon Platinum 8488C).", "Our DFT code, HSE06 single point with band energies (12 atoms, 36 k-points, bands at 9 k-points): 2.0 min on 16 vCPUs (AMD EPYC).", "Our DFT code, r²SCAN single point with band energies (12 atoms, 128 k-points, bands at 4 k-points): 21 s on 4 vCPUs (Intel Xeon).", "Our DFT code, r²SCAN DFPT Γ-point phonons, permittivity and Born charges with their ground state (12 atoms, 90 k-points, further k-points of its own for the field's response): 1.8 min on 4 vCPUs (Intel Xeon 6975P-C).", "pydefect, finite-size charge corrections, 71 runs: 2 to 4 s each on 4 vCPUs, summing to 2.9 min.", "Its runs, timed or not, include those on the perfect crystal, and the semilocal search for the defect's structures."]}}